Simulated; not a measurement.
{"formula": "Ca2InOsO6", "space_group": "P2_1/c", "property": "magnetic ordering temperature, exchange couplings and magnons", "method": {"name": "r²SCAN fit to collinear orders' energies, with a classical Monte Carlo", "program": "The DFT code and UppASD 6.0.2", "known_error": "On insulators in our tests, it came within a quarter of the measured ordering temperature for 8 of 17, and was mostly too high."}, "notes": ["These values belong to the calculated collinear order, which may well not be the real one, and another order would have others.", "The couplings are from the energies of collinear orders, with the relaxed crystal held. 17 runs were made, in cells of up to 40 atoms. The k-meshes have 18 to 36 points.", "The Curie–Weiss temperature is much rougher than an ordering temperature, and can have the wrong sign where couplings compete.", "A coupling's neighbours are the number of such pairs that an atom of its first site has, on average.", "With the same couplings, quantum spins S would have mean-field and Curie–Weiss temperatures (S + 1)/S times as large as these classical ones.", "The values leave out spin–orbit coupling.", "The remaining notes are on the crystal's structure and ground state.", "With spin–orbit coupling a gap in r²SCAN is usually too narrow, so it needn't be nearer the real one than the gap without.", "The magnetic orders were compared without spin–orbit coupling, which is strong on Os, and can change which is lowest.", "r²SCAN can choose the wrong magnetic order, or give one to a crystal that really has none."], "caution": "Some of these results are doubtful; see the notes after them.", "structure": {"cell": {"a": 5.476, "b": 5.691, "c": 9.564, "beta": 124.81}, "sites": [["Ca", "4e", 0.2646, 0.0584, 0.7487], ["In", "2a", 0, 0, 0], ["Os", "2d", 0.5, 0, 0.5], ["O", "4e", 0.1559, 0.0402, 0.2623], ["O", "4e", 0.2607, 0.6887, 0.0523], ["O", "4e", 0.376, 0.2128, 0.0588]], "relaxed_in": "r²SCAN", "starting_structure": "a calculated one from the Materials Project"}, "values": {"neel_temperature_K": null, "mean_field_temperature_K": null, "curie_weiss_temperature_K": -89, "model_keeps_the_order": null, "magnon_bandwidth_meV": null, "mean_spins_with_what_they_induce_μB": {"Os": 3.0}, "chief_couplings": [{"pair": "Os–Os", "distance_Å": 5.48, "neighbours": 2, "spins": "opposed", "J_meV": -0.97}, {"pair": "Os–Os", "distance_Å": 5.57, "neighbours": 4, "spins": "half opposed", "J_meV": -2.12}, {"pair": "Os–Os", "distance_Å": 5.57, "neighbours": 4, "spins": "half opposed", "J_meV": -1.31}, {"pair": "Os–Os", "distance_Å": 5.69, "neighbours": 2, "spins": "opposed", "J_meV": -3.42}, {"pair": "Os–Os", "distance_Å": 7.9, "neighbours": 2, "spins": "parallel", "J_meV": -0.26}]}, "measured": ["The measured magnetic order is antiferromagnetic, by magnetic measurements, at low temperature (Feng et al., Physics Procedia, 2013).", "The measured Néel temperature is 14 K, by magnetic measurements (Feng et al., Physics Procedia, 2013).", "A real order can be non-collinear, or repeat over a longer distance than any of the few arrangements that are calculated."], "ground_state": {"method": "r²SCAN", "program": "dft", "energy_above_hull_meV_per_atom": 0, "magnetic_order": "antiferromagnetic"}, "notes_on_the_results": {"notes": ["They are fitted to E = −Σ J e·e over pairs of unit vectors, so a positive J favours parallel spins. There are 6 couplings, out to 7.9 Å, which take in those of longer bonds. Of the couplings, 1 is too small to tell from none, and taken as none. The fit misses the energies by 0.19 meV per spin, where those energies span 16 meV per spin. So large a misfit could hide weak couplings that matter, so the results are rough.", "All of one atom's couplings add up to: Os +8.26 meV. In such a sum each counts as positive where it favours this order. In the model, parallel spins lie 16 meV per spin above this order, with the structure held.", "Cooled in UppASD, the model ends in a spiral or canted state, 0.20 meV per spin below this order. That gain is 4.7% of the cooled state's energy. In that state the Os–Os pairs at 5.48 Å that are opposed in this order have a mean cosine of +0.29, and the Os–Os pairs at 5.57 Å that are parallel in this order have a mean cosine of +0.22. The gain is under twice what the fit misses its own energies by, so it doesn't show which state is really lower.", "In a classical Monte Carlo (UppASD) the cooled state orders at 10 K, against 34 K in mean field. Since that state isn't the collinear order that was calculated, neither of its temperatures is given as a value.", "The remaining notes are on the crystal's structure and ground state.", "The ground state's band edges weren't searched for again with spin–orbit coupling, so its gap with that may be too wide.", "Without a U, the gap in r²SCAN of a compound with moments on an open d shell can be several times too narrow."]}, "run_times": {"this_property": ["r²SCAN single point, 16 runs (spin-polarised): from 8 s (20 atoms, 36 k-points) to 24 s (40 atoms, 24 k-points) on 16 vCPUs (AMD EPYC), summing to 4.1 min.", "r²SCAN single point (20 atoms, 36 k-points, spin-polarised): 16 s on 4 vCPUs (AMD EPYC).", "UppASD, classical Heisenberg Monte Carlo temperature scan with the model's ground state (4 spins and 28 couplings per cell, supercells of some thousands of spins): 81 s on 16 vCPUs (AMD EPYC).", "Together these used 89 vCPU-minutes."]}}